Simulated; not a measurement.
{"formula": "NaDySe2", "space_group": "R-3m", "property": "point defect", "of": {"defect": "Na on Dy's site"}, "method": {"name": "r²SCAN+rVV10 supercell at one k-point, searched from several starting structures in PBEsol, corrected for its size, and set against HSE06's band edges", "program": "VASP 6.6.1, with our DFT code for the band edges and the permittivity, and pydefect 0.10.1 for the correction", "known_error": "This sort of defect wasn't checked systematically, but donors' levels deeper than 0.1 eV were 0.4 eV from measured ones on average, and anion vacancies' 0.6 eV, and localised holes were up to 0.8 eV too deep; formation energies were 0.5 eV off for Schottky and Frenkel pairs, nearly all in halides, and a like calculation of neutral oxygen vacancies was 0.8 eV off."}, "notes": ["Charges from 0 to −2 were calculated, in a supercell of 48 atoms whose images lie 11.0 Å apart. There, at one mean-value k-point, away from Γ, VASP relaxed nine defect structures with PBEsol, and then, with r²SCAN+rVV10, the best at each charge that the defect held. A relaxation stops, often at its first step in the second functional, once it is predicted to gain under 4 meV more in the first or 8 meV in the second, and that gain is counted. One that runs out of steps may have up to 50 meV left. The size correction (after Kumagai and Oba) uses a static permittivity of 8.8 to 15.2 by axis.", "The remaining notes are on the crystal's structure and ground state.", "Dy is calculated as trivalent, with its 4f electrons held in the core, so their moment and levels are left out. Its PAW file is pslibrary's, regenerated with an added f projector that was set by agreement with VASP.", "The gap in r²SCAN+rVV10 is usually too narrow, but the 4f levels that are left out, above all Pr's and Tb's, can really lie inside a wide gap, and make the real one narrower still."], "caution": "Some of these results are doubtful; see the notes after them.", "values": {"host_band_gap_eV": 2.62, "stable_charges": [0, -1, -2], "further_charges_may_be_stable": true, "transition_levels": [{"charges": "0/-1", "above_valence_band_eV": null, "below_conduction_band_eV": null}, {"charges": "-1/-2", "above_valence_band_eV": 0.62, "below_conduction_band_eV": 1.99}], "formation_energy_with_fermi_level_at_valence_band_top_eV": {"0": null, "-1": 1.84, "-2": 2.46}, "formation_energy_with_fermi_level_in_mid_gap_eV": -0.15, "growth_for_these_energies": {"favours_the_defect": "most", "chemical_potentials_from_elements_at_0_K_eV": {"Na": -1.78, "Dy": -5.82}, "in_equilibrium_with": ["solid Na₂Se₂ from the Materials Project"]}, "opposite_growth": {"chemical_potentials_from_elements_at_0_K_eV": {"Na": 0.0, "Dy": -0.29}, "in_equilibrium_with": ["solid NaDy₃Se₄ from Alexandria"], "adds_to_formation_energy_eV": 3.74}, "unpaired_electrons_outside_4f_shells": {"-1": 1, "-2": 0}}, "structure": {"cell": {"a": 4.103, "c": 20.584}, "sites": [["Na", "3a", 0, 0, 0], ["Dy", "3b", 0, 0, 0.5], ["Se", "6c", 0, 0, 0.2442]], "relaxed_in": "r²SCAN+rVV10", "starting_structure": "a calculated one from the Materials Project"}, "ground_state": {"method": "r²SCAN+rVV10", "program": "our DFT code", "energy_above_hull_meV_per_atom": 0, "magnetic_order_without_4f_moments": "none"}, "notes_on_the_results": {"notes": ["Aligned by the mean electrostatic potential, HSE06's valence-band top lies 0.27 eV below r²SCAN+rVV10's, and its conduction-band bottom 0.16 eV above r²SCAN+rVV10's, whose gap is 2.19 eV with the supercell's settings. The 4f electrons of Dy are held in the core, so any band edge, level or trapping that they would bring is left out. Unless it is said below, a deep level stays put while those edges move, so its depth changes by that edge's shift.", "The level (0/−1) isn't given: a further hole may well be held like the one before it, but this method can't show how deeply. At the level (−1/−2) the hole is localised on a single Se (one with 2 Dy and 4 Na neighbours), though it is at the point of spreading. Its energy is taken from the orbital that it empties, in the distorted cell with that orbital filled, since r²SCAN would spread it out, and moves with the valence-band top from r²SCAN to HSE06. In our tests holes that spread this far over their neighbours came out 0.2 to 0.3 eV too deep in a cell of the usual size. It isn't known whether the defect can turn positive.", "At a charge of −2, it has 6 Se at 2.98 Å, where Dy had 6 Se at 2.86 Å. At a charge of −1 the defect has the localised hole. 46% of its orbital is on one Se, with 21% in all on two more Se nearby. The first Se's 2 bonds to Dy, of 2.81 Å, lengthen by 0.07 Å, and its 4 bonds to Na, of 2.88 to 2.97 Å, lengthen by between 0.09 and 0.22 Å.", "At a charge of 0 it or the atoms near it can rearrange, but the best such structure that was found misses being stable by 0.15 eV where it comes nearest: it has 6 Se at 2.74 to 3.04 Å, where Dy had 6 Se at 2.86 Å, and lies 0.5 Å off the site, and 2 Se atoms have moved 0.8 Å towards the defect's site, and two Se have formed a bond of 2.49 Å.", "The following capture's numbers are only for information, and aren't settled, since the carrier is loosely trapped, and in GaN such a one's emission came out 0.8 eV too low. At a charge of −1 the defect can capture an electron from the conduction-band bottom, which frees 1.99 eV. The atoms then move, by 3.1 amu^½ Å in mass-weighted distance, and give 0.45 eV to phonons, so the emission peaks at 1.54 eV. Of that relaxation, 0.17 eV is the correction for the cell's size, mostly for the ions' polarisation beyond it. The motion and its forces are only those within the cell. By the forces that set off that motion, the phonons' mean energy is 19 meV, and so the Huang–Rhys factor is 23. That makes the band 0.22 eV wide at half its height in the cold, and 0.37 eV at 300 K. The two states' parabolas cross 1.3 eV up, which is the classical barrier to capture without light. Any error in HSE06's gap passes into these energies.", "These further numbers aren't settled. By r²SCAN+rVV10's own states, at 0 and −2, without the trapped one, (0/−2) lies 0.26 eV above the valence-band top.", "These numbers aren't settled, and are only for information. With the Fermi level at the valence-band top, the formation energy came out at 1.78 eV or less at a charge of 0. A bound isn't a run's energy, but that of the next charge with a weakly bound carrier added.", "With the Fermi level less than 1.38 eV below the conduction-band bottom its energy is below zero, so it would form until it had pushed the Fermi level back.", "Only the nearest neighbours are listed, so longer bonds may be left out. HSE06 often makes so wide a gap too narrow, by a few tenths of an eV or, in the widest, by over 2 eV, so levels may lie further from one edge or both than is given, and one just inside the true gap may be missed. The edges' error also passes into the formation energies of charged states, and of those with a shallow or localised carrier."]}, "run_times": {"this_property": ["Our DFT code, r²SCAN single point, 2 runs (4 atoms): 6 s (108 k-points) and 8 s (400 k-points) on 4 vCPUs (AMD EPYC).", "Our DFT code, r²SCAN single point with band energies, 3 runs (4 atoms): from 6 s (108 k-points, bands at 8 k-points) to 7 s (196 k-points, bands at 4 k-points) on 4 vCPUs (AMD EPYC), summing to 20 s.", "Our DFT code, HSE06 single point (4 atoms, 108 k-points): 13 s on 16 vCPUs (AMD EPYC).", "Our DFT code, r²SCAN DFPT Γ-point phonons, permittivity and Born charges with their ground state (4 atoms, 108 k-points, 864-point k-mesh for the field's response in a reduced basis, 1,176-point k-mesh for the sum of the electric susceptibility): 4.5 min on 4 vCPUs (AMD EPYC).", "pydefect, finite-size charge corrections, 13 runs: 2 to 4 s each on 4 vCPUs (AMD EPYC), summing to 38 s.", "Its runs, timed or not, include those on the perfect crystal, and any on an element, but not those behind its hull of competing phases."]}}